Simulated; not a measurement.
{"formula": "BaMgGaAl2", "space_group": "Imm2", "property": "optical response and colour of a metal", "method": {"name": "r²SCAN", "program": "dft", "known_error": "In our tests on 21 metals, its reflectance near 633 nm missed the measured one by 4 percentage points in the median, but by 19 to 28 in copper, TiN and AuAl₂, and in an earlier test by 38 in VN."}, "notes": ["The spectrum is that of independent particles, without local fields or spin–orbit coupling. The free electrons' damping isn't calculated, but taken as 0.1 eV. The transitions between bands are smeared by 0.1 eV, and their lifetimes, which would smooth peaks and dips, are left out.", "A reflectance is a flat surface's at normal incidence, and the colour is that of its mirror reflection in daylight. They and ε are means over polarisations. The film is free-standing and has that mean ε, and the sunlight is AM1.5G. The sphere is far smaller than the wavelength, and a value for a range is a mean over photon energy.", "The lowest plasmon is taken as the first energy at which ε₁ rises through zero with an ε₂ under 2, or under 5 if that zero is sharp. The strongest peak of energy loss can lie far higher. Over 8 eV ε₁ often grazes zero, so the plasmon can be many eV wide, and another zero could have counted. Its energy hasn't been tested against measurement."], "structure": {"cell": {"a": 4.572, "b": 4.595, "c": 11.647}, "sites": [["Ba", "2a", 0, 0, 0], ["Mg", "2b", 0, 0.5, 0.2551], ["Ga", "2a", 0, 0, 0.3864], ["Al", "2a", 0, 0, 0.6142], ["Al", "2b", 0, 0.5, 0.7521]], "relaxed_in": "r²SCAN", "starting_structure": "a calculated one from the Alexandria database"}, "values": {"unscreened_plasma_energy_of_free_electrons_eV": 3.92, "least_unscreened_plasma_energy_over_polarisations_eV": 2.94, "polarisation_of_plasmon_and_onset": "along a", "lowest_plasmon_eV": 11.53, "interband_onset_eV": null, "reflectance_percent": {"450 nm": 58, "550 nm": 54, "633 nm": 55, "650 nm": 55}, "permittivity_at_633_nm": {"ε1": 2.3, "ε2": 23}, "interband_ε2": {"0.5 eV": 28, "0.75 eV": 30, "1 eV": 27, "1.25 eV": 24, "1.5 eV": 21, "2 eV": 22, "3 eV": 17, "5 eV": 4.1}, "colour_CIELAB": {"L*": 79, "a*": 1, "b*": -3, "C*": 3}, "sunlight_absorbed_by_an_opaque_piece_percent": 44, "daylight_through_a_10_nm_film_percent": 20, "width_of_hyperbolic_range_eV": 0.0, "absorption_of_a_small_sphere_in_water_um2_per_um3": {"400 to 700 nm": 13, "700 to 1350 nm": 5.5}, "mean_interband_ε2_from_800_to_2500_nm": 27}, "ground_state": {"method": "r²SCAN", "program": "dft", "energy_above_hull_meV_per_atom": 4, "magnetic_order": "none"}, "notes_on_the_results": {"notes": ["The free electrons' plasma energy is 3.92 eV (4.5 along a, 4.2 along b and 2.9 along c). The plasmon is given for light polarised along a, where the crystal conducts best. That polarisation's ε₁ first rises through zero at 1.07 eV, but with an ε₂ of 20 that is too damped to count as a plasmon. The lowest zero that is sharp, or has little loss, is the plasmon at 11.53 eV.", "Up to 8 eV, the mean ε₂ of the transitions between bands has a local peak of 34 at 0.6 eV. For light polarised along a, the ε₂ of the transitions between bands is already over 1 at 0.3 eV, the lowest energy that is looked at, so no onset is given. A clear window, in which it stays under 1 just above the plasmon, is looked for only where the plasmon lies under 5 eV.", "At 633 nm, by axis, ε is 3.3 + 23i along a, 5.0 + 24i along b and −1.5 + 22i along c. Depending on the polarisation, it reflects 54% along a, 54% along b and 56% along c, a contrast of 3 points by the unrounded values.", "The absorption of a small sphere of it in water has no strong, clear peak between 0.5 and 5 eV, but rises to 114 μm² per μm³ by 5 eV. The sphere's plasmon needs ε₁ near −3.5 and a small ε₂.", "From 0.36 eV to 1.07 eV, ε₁ is negative for one polarisation and positive for another, and that is the widest of several such stretches. But to count as hyperbolic it has to be larger in size than ε₂ in both, and no such range is 0.05 eV wide. Within that stretch it comes nearest at 0.50 eV, where ε is −42 + 39i along a, −32 + 38i along b and 27 + 41i along c."]}, "run_times": {"this_property": ["r²SCAN single point with independent-particle optics (5 atoms, 480 k-points, 240-point k-mesh for the optics, 60 bands, k·p interpolation between the k-points): 49 s on 4 vCPUs (AMD EPYC)."]}}